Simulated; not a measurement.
{"material": "amorphous SiO₂/largely crystalline HfO₂ with an oxide layer of 75% B and 25% Sn", "family": "dipole layers between amorphous silica and largely crystalline hafnia", "design": {"dopant": "Sn", "codopant": "B", "share": 75}, "added_cations_1e14_per_cm2": {"B": 5.44, "Sn": 1.81}, "method": "Learned potentials made this structure. NEP89 quenched the two films, and PET-MAD relaxed them, and then, with every mass set to 25 u, melted the middle of the stack at 5000 K, held it at 3200 K for 4.5 ps, cooled it to 1400 K in 9 ps and then to 100 K, and relaxed it. r²SCAN at 500 eV (PAW, Γ point, dipole correction) then relaxed it for up to 12 steps, towards 0.12 eV/Å. Atoms tagged 0 stayed where the potentials put them, and those tagged 2 moved as one body. The undoped stacks' and crystalline oxides' values were calculated beforehand in the DFT code, with the same PAW files. A threshold shift is the vacuum step of a blank, which is the same stack with a layer of HfO₂, less this stack's.", "check_against_measurements": "This method missed its check: for six elements, differences between mean shifts were 0.32 V off, where 0.25 was allowed and predicting no change gives 0.44. That supports a large change's direction, and not its size. The other quantities are unchecked. No measured shift was compared for B. No measured shift was compared for Sn.", "limits": "There is no silicon channel, gate metal or fixed charge, and the layer was put at the interface by hand. The potentials have no explicit long-range electrostatics. PET-MAD's energies favour large dipoles more than r²SCAN's do, so it probably exaggerates differences between layers. The slab's free faces can set its gap. The melt's height is fixed by an assumed volume for each oxide, which the added thickness mostly repeats.", "note": "This is one small glass. Its step scatters from glass to glass by 0.6 to 1.2 V, depending on the layer, so only the mean of many is a prediction. A state's shares are as the DFT code divides it among the atoms, and another division would give other shares.", "zero_of_the_shifts": "The blank only adds HfO₂ to HfO₂, which should shift nothing, yet its vacuum step lies 0.26 ± 0.05 V from that of the stack with no layer, for an unknown cause. So the zero of these shifts is unsure by about that much, and those from the blank were mostly more negative than the measured ones. This layer's mean shift is negative from the blank and positive from the stack with no layer, so the calculation doesn't show which way it moves a threshold.", "threshold_shift_of_all_cells_V": {"mean": -0.013, "standard_error": 0.08, "cells": 111, "mean_from_the_stack_with_no_layer": 0.24}, "r2SCAN": {"vacuum_step_hafnia_less_silica_eV": -1.142, "slab_gap_eV": 1.365, "highest_filled_state_shares": {"O": 0.94, "Si": 0.0, "Hf": 0.05, "B": 0.0, "Sn": 0.0}, "lowest_empty_state_shares": {"O": 0.53, "Si": 0.02, "Hf": 0.03, "B": 0.0, "Sn": 0.42}, "threshold_shift_V": -0.533, "largest_force_left_eV_per_angstrom": 0.334, "dopants": {"B": {"effective_coordination_number": 2.97, "oxygen_bond_angstrom": 1.37, "share_of_its_oxygens_on_Si": 0.28, "share_of_its_oxygens_on_Hf": 0.67}, "Sn": {"effective_coordination_number": 4.77, "oxygen_bond_angstrom": 2.043, "share_of_its_oxygens_on_Si": 0.5, "share_of_its_oxygens_on_Hf": 0.38}}, "Si_O_Si_bridges": 42, "oxygens_on_one_Si": 12, "O_O_bonds": 0}, "structure_from_the_learned_potentials": {"cell_angstrom": [10.5, 10.5, 29.0], "elements": "O O O Si O O O Si Si Si O O O O Si O O O O O O O O O O Si Si O O O Si Si O Si O O Si O O O Si Si Si O Si O O Si O O O O O O O O Si O Si O O Si Si O Si O Si Si O Si O O O Hf O O Hf O O Hf O O O Hf O O Hf Hf Hf O O Hf Hf O O O Hf Hf O O O O O O O Hf O Hf Hf Hf O O O O O O O Hf O O Hf O O Hf O Hf O O O Hf Hf O Hf O O O O O O O O Hf Hf O O O O O O O B O B B B O O O B Sn Sn O O O B", "tags": "100111011010110110000010100110101110001000001010011100100010110000110111221221111112122221112211212222122111121212221111221121111111212112222121111111111111111111111", "positions_angstrom": [[9.368, 3.967, 13.627], [8.244, 7.063, 5.22], [1.873, 1.411, 7.039], [2.431, 3.617, 14.163], [2.264, 5.215, 14.427], [2.412, 6.494, 10.269], [1.326, 9.439, 7.308], [7.084, 6.332, 10.968], [10.338, 2.9, 9.652], [7.905, 9.722, 8.515], [7.903, 3.676, 11.488], [9.821, 8.393, 6.498], [8.092, 2.997, 15.71], [1.944, 3.263, 12.642], [4.308, 3.884, 6.428], [2.719, 1.073, 11.471], [5.977, 3.228, 9.864], [9.495, 9.501, 8.845], [7.973, 9.884, 5.305], [5.726, 4.216, 5.705], [7.394, 2.097, 5.572], [3.8, 10.243, 7.533], [9.638, 6.964, 13.728], [7.485, 3.846, 7.622], [7.413, 5.858, 9.428], [7.238, 3.66, 6.009], [0.405, 1.994, 6.788], [1.434, 2.967, 9.932], [6.038, 5.244, 11.619], [1.698, 5.361, 7.775], [8.63, 4.422, 15.1], [2.68, 9.256, 8.156], [3.671, 3.609, 10.737], [2.921, 10.044, 10.948], [9.958, 2.378, 11.179], [7.784, 0.582, 7.635], [1.443, 4.853, 6.245], [3.001, 4.612, 5.734], [5.75, 2.509, 12.408], [8.394, 4.509, 5.23], [8.338, 4.94, 8.48], [3.43, 1.327, 7.429], [1.965, 6.646, 8.714], [0.536, 7.417, 8.771], [5.994, 9.286, 10.957], [4.382, 4.26, 8.032], [9.508, 4.26, 9.395], [0.031, 8.687, 7.901], [7.431, 8.528, 7.477], [2.173, 9.903, 9.535], [4.459, 9.667, 10.617], [8.512, 6.6, 11.681], [0.649, 3.451, 6.152], [0.347, 5.81, 5.441], [6.994, 9.878, 9.812], [4.195, 2.248, 6.341], [9.213, 5.822, 5.756], [9.158, 5.789, 7.383], [6.302, 3.638, 11.414], [9.852, 1.128, 5.908], [7.528, 10.36, 14.788], [2.413, 2.674, 11.214], [8.248, 0.815, 6.081], [3.086, 7.684, 8.096], [8.273, 8.459, 6.062], [10.147, 2.132, 8.184], [1.97, 7.24, 11.677], [4.461, 3.302, 9.348], [3.798, 1.894, 8.901], [8.996, 2.946, 12.382], [2.214, 8.864, 11.806], [6.216, 7.692, 10.944], [9.155, 0.899, 21.504], [5.231, 9.735, 22.205], [9.693, 5.413, 19.285], [3.957, 2.593, 23.402], [5.43, 6.056, 21.892], [6.226, 9.188, 20.327], [9.524, 7.75, 21.132], [3.813, 4.433, 19.178], [4.1, 5.875, 17.584], [5.681, 0.288, 17.312], [7.59, 8.867, 18.574], [2.851, 7.618, 23.149], [8.445, 1.617, 13.124], [1.063, 4.269, 21.709], [5.324, 2.522, 21.862], [7.784, 0.856, 23.04], [0.393, 6.265, 21.692], [6.909, 5.752, 18.063], [5.238, 3.07, 18.903], [6.51, 2.225, 17.397], [2.61, 4.272, 23.012], [3.412, 9.573, 23.597], [8.852, 3.8, 21.216], [7.232, 6.61, 20.739], [10.492, 2.467, 21.969], [1.689, 1.951, 17.072], [6.03, 8.004, 22.694], [6.879, 5.843, 23.39], [3.817, 4.176, 21.367], [6.345, 4.241, 21.485], [7.925, 3.056, 18.622], [8.745, 9.377, 23.003], [1.156, 8.213, 22.239], [7.386, 9.416, 16.557], [1.179, 8.77, 15.099], [3.834, 10.114, 17.616], [7.85, 4.823, 19.632], [8.006, 7.477, 22.564], [10.38, 2.88, 17.448], [9.153, 2.526, 23.522], [10.156, 9.932, 19.471], [1.48, 2.602, 23.574], [1.581, 6.027, 23.453], [1.135, 0.61, 22.034], [3.059, 1.227, 18.332], [6.027, 7.452, 18.928], [0.234, 2.281, 19.972], [4.961, 5.962, 19.893], [10.242, 9.706, 21.441], [3.884, 7.646, 21.491], [9.038, 8.397, 16.296], [5.717, 5.904, 16.128], [6.168, 10.413, 23.78], [0.458, 4.819, 17.885], [1.121, 6.578, 17.011], [4.257, 8.468, 18.75], [7.337, 5.402, 15.036], [2.67, 7.247, 18.161], [10.374, 7.285, 15.506], [6.066, 7.843, 16.725], [7.917, 4.169, 22.888], [8.214, 0.839, 17.064], [6.448, 0.794, 21.476], [1.943, 5.927, 19.485], [5.648, 1.77, 15.117], [6.678, 2.608, 23.37], [9.309, 5.902, 22.9], [3.834, 0.796, 21.526], [4.036, 5.884, 23.411], [9.365, 1.489, 18.832], [2.71, 0.992, 23.173], [5.384, 3.72, 16.262], [1.722, 9.11, 18.529], [2.254, 3.78, 17.959], [2.998, 6.72, 12.805], [9.778, 5.195, 16.014], [4.432, 6.212, 14.644], [7.574, 0.575, 19.418], [3.269, 6.079, 13.979], [0.39, 0.424, 17.624], [7.145, 9.818, 19.501], [4.986, 2.969, 15.17], [9.67, 6.816, 12.398], [2.538, 0.135, 15.991], [6.285, 9.923, 12.385], [3.177, 8.477, 16.369], [0.649, 9.912, 18.518], [6.556, 1.009, 13.466], [9.31, 1.236, 15.256], [4.024, 3.307, 14.294], [0.388, 6.902, 11.755], [1.654, 2.764, 15.245], [2.243, 9.287, 15.735]]}, "structure_after_r2SCAN": {"cell_angstrom": [10.5, 10.5, 29.0], "elements": "O O O Si O O O Si Si Si O O O O Si O O O O O O O O O O Si Si O O O Si Si O Si O O Si O O O Si Si Si O Si O O Si O O O O O O O O Si O Si O O Si Si O Si O Si Si O Si O O O Hf O O Hf O O Hf O O O Hf O O Hf Hf Hf O O Hf Hf O O O Hf Hf O O O O O O O Hf O Hf Hf Hf O O O O O O O Hf O O Hf O O Hf O Hf O O O Hf Hf O Hf O O O O O O O O Hf Hf O O O O O O O B O B B B O O O B Sn Sn O O O B", "tags": "100111011010110110000010100110101110001000001010011100100010110000110111221221111112122221112211212222122111121212221111221121111111212112222121111111111111111111111", "positions_angstrom": [[9.333, 3.867, 13.445], [8.244, 7.063, 5.22], [1.873, 1.411, 7.039], [1.973, 3.158, 14.153], [1.918, 4.751, 14.503], [2.367, 6.458, 10.291], [1.326, 9.439, 7.308], [7.051, 6.326, 10.904], [10.357, 2.898, 9.609], [7.905, 9.722, 8.515], [7.893, 3.264, 11.407], [9.821, 8.393, 6.498], [7.841, 2.804, 15.294], [1.831, 3.093, 12.552], [4.308, 3.884, 6.428], [2.72, 1.009, 11.422], [5.946, 3.171, 9.893], [9.495, 9.501, 8.845], [7.973, 9.884, 5.305], [5.726, 4.216, 5.705], [7.394, 2.097, 5.572], [3.8, 10.243, 7.533], [9.574, 6.535, 13.572], [7.485, 3.846, 7.622], [7.349, 5.833, 9.38], [7.238, 3.66, 6.009], [0.405, 1.994, 6.788], [1.455, 2.995, 9.86], [6.2, 5.151, 11.658], [1.698, 5.361, 7.775], [8.451, 4.25, 14.818], [2.68, 9.256, 8.156], [3.663, 3.575, 10.759], [2.977, 9.973, 10.954], [10.042, 2.233, 11.09], [7.784, 0.582, 7.635], [1.443, 4.853, 6.245], [3.001, 4.612, 5.734], [5.753, 2.531, 12.563], [8.394, 4.509, 5.23], [8.338, 4.94, 8.48], [3.43, 1.327, 7.429], [1.965, 6.646, 8.714], [0.536, 7.417, 8.771], [6.009, 9.246, 10.942], [4.382, 4.26, 8.032], [9.493, 4.258, 9.432], [0.031, 8.687, 7.901], [7.431, 8.528, 7.477], [2.166, 9.787, 9.584], [4.522, 9.73, 10.562], [8.488, 6.707, 11.513], [0.649, 3.451, 6.152], [0.347, 5.81, 5.441], [7.042, 9.837, 9.846], [4.195, 2.248, 6.341], [9.213, 5.822, 5.756], [9.158, 5.789, 7.383], [6.326, 3.542, 11.429], [9.852, 1.128, 5.908], [7.674, 10.264, 14.709], [2.405, 2.594, 11.128], [8.248, 0.815, 6.081], [3.086, 7.684, 8.096], [8.273, 8.459, 6.062], [10.147, 2.132, 8.184], [1.923, 7.196, 11.701], [4.448, 3.301, 9.348], [3.798, 1.894, 8.901], [9.084, 2.732, 12.294], [2.462, 8.746, 11.892], [6.108, 7.637, 10.919], [8.859, 0.565, 21.309], [4.935, 9.401, 22.01], [9.463, 5.028, 19.066], [3.662, 2.259, 23.208], [5.134, 5.722, 21.697], [5.949, 8.836, 20.098], [9.229, 7.421, 20.917], [3.47, 4.106, 19.07], [3.834, 5.446, 17.38], [5.571, -0.249, 17.065], [7.351, 8.576, 18.355], [2.555, 7.284, 22.954], [8.707, 1.4, 13.186], [0.767, 3.935, 21.514], [5.028, 2.188, 21.667], [7.489, 0.522, 22.846], [0.097, 5.931, 21.497], [6.618, 5.312, 17.89], [4.898, 2.561, 19.178], [6.018, 1.69, 17.821], [2.315, 3.938, 22.817], [3.116, 9.239, 23.402], [8.576, 3.44, 21.02], [6.955, 6.256, 20.495], [10.196, 2.133, 21.774], [1.592, 1.517, 16.792], [5.734, 7.67, 22.499], [6.583, 5.509, 23.195], [3.521, 3.842, 21.172], [6.049, 3.907, 21.29], [7.642, 2.681, 18.45], [8.449, 9.043, 22.808], [0.86, 7.879, 22.044], [7.24, 9.027, 16.33], [0.867, 8.468, 14.887], [3.712, 9.635, 17.23], [7.625, 4.477, 19.484], [7.71, 7.143, 22.369], [10.049, 2.352, 17.058], [8.858, 2.192, 23.327], [9.922, 9.611, 19.257], [1.184, 2.268, 23.38], [1.285, 5.693, 23.258], [0.839, 0.276, 21.839], [3.159, 0.886, 17.861], [5.818, 7.071, 18.717], [0.007, 2.045, 19.7], [4.654, 5.622, 19.67], [9.946, 9.372, 21.246], [3.588, 7.312, 21.296], [8.812, 7.926, 16.146], [5.511, 5.424, 15.992], [5.872, 10.079, 23.585], [0.215, 4.417, 17.675], [0.887, 6.178, 16.877], [4.057, 8.08, 18.468], [7.129, 5.165, 14.815], [2.466, 6.848, 17.954], [10.205, 6.904, 15.358], [5.888, 7.412, 16.497], [7.621, 3.835, 22.693], [8.237, 0.404, 16.951], [6.152, 0.46, 21.281], [1.741, 5.427, 19.226], [5.323, 1.234, 14.921], [6.382, 2.274, 23.176], [9.013, 5.568, 22.705], [3.538, 0.462, 21.332], [3.74, 5.55, 23.216], [9.136, 1.131, 18.712], [2.414, 0.658, 22.978], [5.19, 3.123, 16.325], [1.495, 8.687, 18.372], [1.977, 3.327, 17.674], [2.583, 6.39, 12.935], [9.546, 4.853, 15.885], [4.166, 5.592, 14.537], [7.103, 0.312, 19.107], [2.932, 5.604, 13.989], [0.338, 0.099, 17.488], [6.802, 9.486, 19.254], [4.651, 2.361, 15.278], [9.627, 6.802, 12.258], [2.35, -0.264, 15.68], [6.322, 9.839, 12.395], [2.875, 8.036, 16.108], [0.474, 9.539, 18.356], [6.614, 0.942, 13.432], [9.064, 1.303, 15.361], [3.381, 2.593, 14.778], [0.304, 7.201, 11.688], [0.875, 2.189, 14.899], [1.98, 8.903, 15.47]]}, "run_times": ["melt and quench of 2 cells with the learned potential PET-MAD, 64 runs (165 atoms): 3,891 to 7,274 s each on 4 vCPUs (AMD EPYC).", "r²SCAN relaxation, 127 runs (165 atoms): 132 to 909 s each on 16 vCPUs (AMD EPYC, Intel Xeon).", "HSE06 single point, 4 runs (165 atoms): 714 to 772 s each on 16 vCPUs (Intel Xeon)."]}